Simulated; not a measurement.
{"series": "On CdF₂(111), one Cd atom takes one I after another", "what_changes": "their number", "about": "These values are gathered from the members' own records, and the series may have further members that aren't given here. A pair of members is compared in the methods that have both. The methods disagree on it if two put it in opposite orders, each by more than any stated margin, and it's otherwise too close to tell if one is within that margin. Signs are counted likewise. A percentage is null where the mean size is within the margin. Agreement between methods doesn't show that they're right.", "quantities": [{"quantity": "the energy to take up the last ligand from its acid, in eV", "methods_and_checks": ["A model of a step in thermal atomic layer etching. Materials and reagents are varied systematically, so this pair needn't be a known or workable etch. Each value is the energy of its equation's right side less the left, so a large positive one is a very unfavourable step. What isn't in square brackets is a gas. Each gas is the one written molecule, though some would condense or form dimers, as those of Al and Ga do strongly. Plane-wave PAW DFT, with no zero-point terms. Learned potentials proposed the structures, r²SCAN+rVV10 converged them, and any other method is a single point on those. RPBE has no dispersion term, so can put a state that dispersion binds, as it does a large adsorbed molecule, far too high. This sort missed our check against the temperatures at which chlorosilanes and TiCl₄ begin to etch fluoride powders, which tests only an order. Over 17 cases, the energy of an atom's whole removal from one flat face in r²SCAN+rVV10 put 28 of 38 like pairs (74%) in the measured order, where the mark was 75% and chance gives 50%. Those cases rest on seven slabs, and no other ligand or sort of surface was tested. With two or more ligands on the atom, one search alone can miss a far lower form. "], "members": [{"member": "1", "note": "[surface] + HI → [Cd with 1 I] + HF.", "r²SCAN+rVV10": -1.22, "HSE06-D3(BJ)": -1.48, "rev-vdW-DF2": -1.18, "RPBE": -0.85, "ωB97M-V": -1.19}, {"member": "2", "note": "[Cd with 1 I] + HI → [Cd with 2 I] + HF.", "r²SCAN+rVV10": -1.05, "HSE06-D3(BJ)": -1.35, "rev-vdW-DF2": -1.03, "RPBE": -0.7, "ωB97M-V": -1.05}], "agreement": {"margin": 0.03, "all methods but RPBE": {"on_each_member's_sign": {"agree": 2, "disagree": 0}, "on_each_pair's_order": {"agree": 1, "disagree": 0}}, "all methods": {"on_each_member's_sign": {"agree": 2, "disagree": 0}, "on_each_pair's_order": {"agree": 1, "disagree": 0}}, "HSE06-D3(BJ) against r²SCAN+rVV10": {"on_each_member's_sign": {"agree": 2, "disagree": 0}, "on_each_pair's_order": {"agree": 1, "disagree": 0}, "mean_difference": -0.28, "mean_absolute_difference_as_percent_of_the_mean_size": 24.7, "mean_absolute_difference_in_changes_between_members_as_percent_of_their_mean_size": 23.5}, "rev-vdW-DF2 against r²SCAN+rVV10": {"on_each_member's_sign": {"agree": 2, "disagree": 0}, "on_each_pair's_order": {"agree": 1, "disagree": 0}, "mean_difference": 0.03, "mean_absolute_difference_as_percent_of_the_mean_size": 2.6, "mean_absolute_difference_in_changes_between_members_as_percent_of_their_mean_size": 11.8}, "ωB97M-V against r²SCAN+rVV10": {"on_each_member's_sign": {"agree": 2, "disagree": 0}, "on_each_pair's_order": {"agree": 1, "disagree": 0}, "mean_difference": 0.015, "mean_absolute_difference_as_percent_of_the_mean_size": 1.3, "mean_absolute_difference_in_changes_between_members_as_percent_of_their_mean_size": 17.6}, "RPBE against r²SCAN+rVV10": {"on_each_member's_sign": {"agree": 2, "disagree": 0}, "on_each_pair's_order": {"agree": 1, "disagree": 0}, "mean_difference": 0.36, "mean_absolute_difference_as_percent_of_the_mean_size": 31.7, "mean_absolute_difference_in_changes_between_members_as_percent_of_their_mean_size": 11.8}}}, {"quantity": "the energy for the atom to leave with its ligands, in eV", "methods_and_checks": ["A model of a step in thermal atomic layer etching. Materials and reagents are varied systematically, so this pair needn't be a known or workable etch. Each value is the energy of its equation's right side less the left, so a large positive one is a very unfavourable step. What isn't in square brackets is a gas. Each gas is the one written molecule, though some would condense or form dimers, as those of Al and Ga do strongly. Plane-wave PAW DFT, with no zero-point terms. Learned potentials proposed the structures, r²SCAN+rVV10 converged them, and any other method is a single point on those. RPBE has no dispersion term, so can put a state that dispersion binds, as it does a large adsorbed molecule, far too high. This sort missed our check against the temperatures at which chlorosilanes and TiCl₄ begin to etch fluoride powders, which tests only an order. Over 17 cases, the energy of an atom's whole removal from one flat face in r²SCAN+rVV10 put 28 of 38 like pairs (74%) in the measured order, where the mark was 75% and chance gives 50%. Those cases rest on seven slabs, and no other ligand or sort of surface was tested. With two or more ligands on the atom, one search alone can miss a far lower form. "], "members": [{"member": "1", "note": "[Cd with 1 I] → [vacancy] + CdFI.", "r²SCAN+rVV10": 4.72, "HSE06-D3(BJ)": 4.29, "rev-vdW-DF2": 3.76, "RPBE": 2.07, "ωB97M-V": 4.59}, {"member": "2", "note": "[Cd with 2 I] → [vacancy] + CdI₂.", "r²SCAN+rVV10": 4.55, "HSE06-D3(BJ)": 4.28, "rev-vdW-DF2": 3.64, "RPBE": 1.64, "ωB97M-V": 4.39}], "agreement": {"margin": 0.03, "all methods but RPBE": {"on_each_member's_sign": {"agree": 2, "disagree": 0}, "on_each_pair's_order": {"agree": 0, "disagree": 0, "too_close_to_tell": 1}}, "all methods": {"on_each_member's_sign": {"agree": 2, "disagree": 0}, "on_each_pair's_order": {"agree": 0, "disagree": 0, "too_close_to_tell": 1}}, "HSE06-D3(BJ) against r²SCAN+rVV10": {"on_each_member's_sign": {"agree": 2, "disagree": 0}, "on_each_pair's_order": {"agree": 0, "disagree": 0, "too_close_to_tell": 1}, "mean_difference": -0.35, "mean_absolute_difference_as_percent_of_the_mean_size": 7.6, "mean_absolute_difference_in_changes_between_members_as_percent_of_their_mean_size": 94.1}, "rev-vdW-DF2 against r²SCAN+rVV10": {"on_each_member's_sign": {"agree": 2, "disagree": 0}, "on_each_pair's_order": {"agree": 1, "disagree": 0}, "mean_difference": -0.935, "mean_absolute_difference_as_percent_of_the_mean_size": 20.2, "mean_absolute_difference_in_changes_between_members_as_percent_of_their_mean_size": 29.4}, "ωB97M-V against r²SCAN+rVV10": {"on_each_member's_sign": {"agree": 2, "disagree": 0}, "on_each_pair's_order": {"agree": 1, "disagree": 0}, "mean_difference": -0.145, "mean_absolute_difference_as_percent_of_the_mean_size": 3.1, "mean_absolute_difference_in_changes_between_members_as_percent_of_their_mean_size": 17.6}, "RPBE against r²SCAN+rVV10": {"on_each_member's_sign": {"agree": 2, "disagree": 0}, "on_each_pair's_order": {"agree": 1, "disagree": 0}, "mean_difference": -2.78, "mean_absolute_difference_as_percent_of_the_mean_size": 60.0, "mean_absolute_difference_in_changes_between_members_as_percent_of_their_mean_size": 152.9}}}, {"quantity": "the energy of the whole removal from this site, in eV", "methods_and_checks": ["A model of a step in thermal atomic layer etching. Materials and reagents are varied systematically, so this pair needn't be a known or workable etch. Each value is the energy of its equation's right side less the left, so a large positive one is a very unfavourable step. What isn't in square brackets is a gas. Each gas is the one written molecule, though some would condense or form dimers, as those of Al and Ga do strongly. Plane-wave PAW DFT, with no zero-point terms. Learned potentials proposed the structures, r²SCAN+rVV10 converged them, and any other method is a single point on those. RPBE has no dispersion term, so can put a state that dispersion binds, as it does a large adsorbed molecule, far too high. This sort missed our check against the temperatures at which chlorosilanes and TiCl₄ begin to etch fluoride powders, which tests only an order. Over 17 cases, the energy of an atom's whole removal from one flat face in r²SCAN+rVV10 put 28 of 38 like pairs (74%) in the measured order, where the mark was 75% and chance gives 50%. Those cases rest on seven slabs, and no other ligand or sort of surface was tested. With two or more ligands on the atom, one search alone can miss a far lower form. "], "members": [{"member": "1", "note": "[surface] + HI → [vacancy] + CdFI + HF.", "r²SCAN+rVV10": 3.5, "HSE06-D3(BJ)": 2.81, "rev-vdW-DF2": 2.58, "RPBE": 1.22, "ωB97M-V": 3.4}, {"member": "2", "note": "[surface] + 2 HI → [vacancy] + CdI₂ + 2 HF.", "r²SCAN+rVV10": 2.28, "HSE06-D3(BJ)": 1.45, "rev-vdW-DF2": 1.44, "RPBE": 0.09, "ωB97M-V": 2.14}], "agreement": {"margin": 0.03, "all methods but RPBE": {"on_each_member's_sign": {"agree": 2, "disagree": 0}, "on_each_pair's_order": {"agree": 1, "disagree": 0}}, "all methods": {"on_each_member's_sign": {"agree": 2, "disagree": 0}, "on_each_pair's_order": {"agree": 1, "disagree": 0}}, "HSE06-D3(BJ) against r²SCAN+rVV10": {"on_each_member's_sign": {"agree": 2, "disagree": 0}, "on_each_pair's_order": {"agree": 1, "disagree": 0}, "mean_difference": -0.76, "mean_absolute_difference_as_percent_of_the_mean_size": 26.3, "mean_absolute_difference_in_changes_between_members_as_percent_of_their_mean_size": 11.5}, "rev-vdW-DF2 against r²SCAN+rVV10": {"on_each_member's_sign": {"agree": 2, "disagree": 0}, "on_each_pair's_order": {"agree": 1, "disagree": 0}, "mean_difference": -0.88, "mean_absolute_difference_as_percent_of_the_mean_size": 30.4, "mean_absolute_difference_in_changes_between_members_as_percent_of_their_mean_size": 6.6}, "ωB97M-V against r²SCAN+rVV10": {"on_each_member's_sign": {"agree": 2, "disagree": 0}, "on_each_pair's_order": {"agree": 1, "disagree": 0}, "mean_difference": -0.12, "mean_absolute_difference_as_percent_of_the_mean_size": 4.2, "mean_absolute_difference_in_changes_between_members_as_percent_of_their_mean_size": 3.3}, "RPBE against r²SCAN+rVV10": {"on_each_member's_sign": {"agree": 2, "disagree": 0}, "on_each_pair's_order": {"agree": 1, "disagree": 0}, "mean_difference": -2.24, "mean_absolute_difference_as_percent_of_the_mean_size": 77.3, "mean_absolute_difference_in_changes_between_members_as_percent_of_their_mean_size": 7.4}}}, {"quantity": "the energy of the whole removal from the bulk crystal, in eV", "methods_and_checks": ["A model of a step in thermal atomic layer etching. Materials and reagents are varied systematically, so this pair needn't be a known or workable etch. Each value is the energy of its equation's right side less the left, so a large positive one is a very unfavourable step. What isn't in square brackets is a gas. Each gas is the one written molecule, though some would condense or form dimers, as those of Al and Ga do strongly. Plane-wave PAW DFT, with no zero-point terms. Learned potentials proposed the structures, r²SCAN+rVV10 converged them, and any other method is a single point on those. RPBE has no dispersion term, so can put a state that dispersion binds, as it does a large adsorbed molecule, far too high. This sort missed our check against the temperatures at which chlorosilanes and TiCl₄ begin to etch fluoride powders, which tests only an order. Over 17 cases, the energy of an atom's whole removal from one flat face in r²SCAN+rVV10 put 28 of 38 like pairs (74%) in the measured order, where the mark was 75% and chance gives 50%. Those cases rest on seven slabs, and no other ligand or sort of surface was tested. With two or more ligands on the atom, one search alone can miss a far lower form. "], "members": [{"member": "1", "note": "[Cd's share of the crystal] + HI → CdFI + HF.", "r²SCAN+rVV10": 2.03, "HSE06-D3(BJ)": 1.54, "rev-vdW-DF2": 1.32, "RPBE": 0.31, "ωB97M-V": 1.89}, {"member": "2", "note": "[Cd's share of the crystal] + 2 HI → CdI₂ + 2 HF.", "r²SCAN+rVV10": 0.8, "HSE06-D3(BJ)": 0.18, "rev-vdW-DF2": 0.18, "RPBE": -0.82, "ωB97M-V": 0.63}], "agreement": {"margin": 0.03, "all methods but RPBE": {"on_each_member's_sign": {"agree": 2, "disagree": 0}, "on_each_pair's_order": {"agree": 1, "disagree": 0}}, "all methods": {"on_each_member's_sign": {"agree": 1, "disagree": 1}, "on_each_pair's_order": {"agree": 1, "disagree": 0}}, "HSE06-D3(BJ) against r²SCAN+rVV10": {"on_each_member's_sign": {"agree": 2, "disagree": 0}, "on_each_pair's_order": {"agree": 1, "disagree": 0}, "mean_difference": -0.555, "mean_absolute_difference_as_percent_of_the_mean_size": 39.2, "mean_absolute_difference_in_changes_between_members_as_percent_of_their_mean_size": 10.6}, "rev-vdW-DF2 against r²SCAN+rVV10": {"on_each_member's_sign": {"agree": 2, "disagree": 0}, "on_each_pair's_order": {"agree": 1, "disagree": 0}, "mean_difference": -0.665, "mean_absolute_difference_as_percent_of_the_mean_size": 47.0, "mean_absolute_difference_in_changes_between_members_as_percent_of_their_mean_size": 7.3}, "ωB97M-V against r²SCAN+rVV10": {"on_each_member's_sign": {"agree": 2, "disagree": 0}, "on_each_pair's_order": {"agree": 1, "disagree": 0}, "mean_difference": -0.155, "mean_absolute_difference_as_percent_of_the_mean_size": 11.0, "mean_absolute_difference_in_changes_between_members_as_percent_of_their_mean_size": 2.4}, "RPBE against r²SCAN+rVV10": {"on_each_member's_sign": {"agree": 1, "disagree": 1}, "on_each_pair's_order": {"agree": 1, "disagree": 0}, "mean_difference": -1.67, "mean_absolute_difference_as_percent_of_the_mean_size": 118.0, "mean_absolute_difference_in_changes_between_members_as_percent_of_their_mean_size": 8.1}}}, {"quantity": "the energy to take up the last ligand from another reagent, in eV", "methods_and_checks": ["A model of a step in thermal atomic layer etching. Materials and reagents are varied systematically, so this pair needn't be a known or workable etch. Each value is the energy of its equation's right side less the left, so a large positive one is a very unfavourable step. What isn't in square brackets is a gas. Each gas is the one written molecule, though some would condense or form dimers, as those of Al and Ga do strongly. Plane-wave PAW DFT, with no zero-point terms. Learned potentials proposed the structures, r²SCAN+rVV10 converged them, and any other method is a single point on those. RPBE has no dispersion term, so can put a state that dispersion binds, as it does a large adsorbed molecule, far too high. This sort missed our check against the temperatures at which chlorosilanes and TiCl₄ begin to etch fluoride powders, which tests only an order. Over 17 cases, the energy of an atom's whole removal from one flat face in r²SCAN+rVV10 put 28 of 38 like pairs (74%) in the measured order, where the mark was 75% and chance gives 50%. Those cases rest on seven slabs, and no other ligand or sort of surface was tested. With two or more ligands on the atom, one search alone can miss a far lower form. "], "members": [{"member": "1", "note": "[surface] + SiI₄ → [Cd with 1 I] + SiFI₃.", "r²SCAN+rVV10": -1.79, "HSE06-D3(BJ)": -1.85, "rev-vdW-DF2": -1.68, "RPBE": -1.33, "ωB97M-V": -1.77}, {"member": "2", "note": "[Cd with 1 I] + SiI₄ → [Cd with 2 I] + SiFI₃.", "r²SCAN+rVV10": -1.63, "HSE06-D3(BJ)": -1.72, "rev-vdW-DF2": -1.53, "RPBE": -1.18, "ωB97M-V": -1.63}], "agreement": {"margin": 0.03, "all methods but RPBE": {"on_each_member's_sign": {"agree": 2, "disagree": 0}, "on_each_pair's_order": {"agree": 1, "disagree": 0}}, "all methods": {"on_each_member's_sign": {"agree": 2, "disagree": 0}, "on_each_pair's_order": {"agree": 1, "disagree": 0}}, "HSE06-D3(BJ) against r²SCAN+rVV10": {"on_each_member's_sign": {"agree": 2, "disagree": 0}, "on_each_pair's_order": {"agree": 1, "disagree": 0}, "mean_difference": -0.075, "mean_absolute_difference_as_percent_of_the_mean_size": 4.4, "mean_absolute_difference_in_changes_between_members_as_percent_of_their_mean_size": 18.8}, "rev-vdW-DF2 against r²SCAN+rVV10": {"on_each_member's_sign": {"agree": 2, "disagree": 0}, "on_each_pair's_order": {"agree": 1, "disagree": 0}, "mean_difference": 0.105, "mean_absolute_difference_as_percent_of_the_mean_size": 6.1, "mean_absolute_difference_in_changes_between_members_as_percent_of_their_mean_size": 6.3}, "ωB97M-V against r²SCAN+rVV10": {"on_each_member's_sign": {"agree": 2, "disagree": 0}, "on_each_pair's_order": {"agree": 1, "disagree": 0}, "mean_difference": 0.01, "mean_absolute_difference_as_percent_of_the_mean_size": 0.6, "mean_absolute_difference_in_changes_between_members_as_percent_of_their_mean_size": 12.5}, "RPBE against r²SCAN+rVV10": {"on_each_member's_sign": {"agree": 2, "disagree": 0}, "on_each_pair's_order": {"agree": 1, "disagree": 0}, "mean_difference": 0.455, "mean_absolute_difference_as_percent_of_the_mean_size": 26.6, "mean_absolute_difference_in_changes_between_members_as_percent_of_their_mean_size": 6.2}}}, {"quantity": "the energy of the whole removal from this site by that reagent, in eV", "methods_and_checks": ["A model of a step in thermal atomic layer etching. Materials and reagents are varied systematically, so this pair needn't be a known or workable etch. Each value is the energy of its equation's right side less the left, so a large positive one is a very unfavourable step. What isn't in square brackets is a gas. Each gas is the one written molecule, though some would condense or form dimers, as those of Al and Ga do strongly. Plane-wave PAW DFT, with no zero-point terms. Learned potentials proposed the structures, r²SCAN+rVV10 converged them, and any other method is a single point on those. RPBE has no dispersion term, so can put a state that dispersion binds, as it does a large adsorbed molecule, far too high. This sort missed our check against the temperatures at which chlorosilanes and TiCl₄ begin to etch fluoride powders, which tests only an order. Over 17 cases, the energy of an atom's whole removal from one flat face in r²SCAN+rVV10 put 28 of 38 like pairs (74%) in the measured order, where the mark was 75% and chance gives 50%. Those cases rest on seven slabs, and no other ligand or sort of surface was tested. With two or more ligands on the atom, one search alone can miss a far lower form. "], "members": [{"member": "1", "note": "[surface] + SiI₄ → [vacancy] + CdFI + SiFI₃.", "r²SCAN+rVV10": 2.93, "HSE06-D3(BJ)": 2.44, "rev-vdW-DF2": 2.08, "RPBE": 0.74, "ωB97M-V": 2.83}, {"member": "2", "note": "[surface] + 2 SiI₄ → [vacancy] + CdI₂ + 2 SiFI₃.", "r²SCAN+rVV10": 1.13, "HSE06-D3(BJ)": 0.7, "rev-vdW-DF2": 0.44, "RPBE": -0.87, "ωB97M-V": 0.99}], "agreement": {"margin": 0.03, "all methods but RPBE": {"on_each_member's_sign": {"agree": 2, "disagree": 0}, "on_each_pair's_order": {"agree": 1, "disagree": 0}}, "all methods": {"on_each_member's_sign": {"agree": 1, "disagree": 1}, "on_each_pair's_order": {"agree": 1, "disagree": 0}}, "HSE06-D3(BJ) against r²SCAN+rVV10": {"on_each_member's_sign": {"agree": 2, "disagree": 0}, "on_each_pair's_order": {"agree": 1, "disagree": 0}, "mean_difference": -0.46, "mean_absolute_difference_as_percent_of_the_mean_size": 22.7, "mean_absolute_difference_in_changes_between_members_as_percent_of_their_mean_size": 3.3}, "rev-vdW-DF2 against r²SCAN+rVV10": {"on_each_member's_sign": {"agree": 2, "disagree": 0}, "on_each_pair's_order": {"agree": 1, "disagree": 0}, "mean_difference": -0.77, "mean_absolute_difference_as_percent_of_the_mean_size": 37.9, "mean_absolute_difference_in_changes_between_members_as_percent_of_their_mean_size": 8.9}, "ωB97M-V against r²SCAN+rVV10": {"on_each_member's_sign": {"agree": 2, "disagree": 0}, "on_each_pair's_order": {"agree": 1, "disagree": 0}, "mean_difference": -0.12, "mean_absolute_difference_as_percent_of_the_mean_size": 5.9, "mean_absolute_difference_in_changes_between_members_as_percent_of_their_mean_size": 2.2}, "RPBE against r²SCAN+rVV10": {"on_each_member's_sign": {"agree": 1, "disagree": 1}, "on_each_pair's_order": {"agree": 1, "disagree": 0}, "mean_difference": -2.1, "mean_absolute_difference_as_percent_of_the_mean_size": 103.2, "mean_absolute_difference_in_changes_between_members_as_percent_of_their_mean_size": 10.6}}}]}